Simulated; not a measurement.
{"formula": "KHgIn3", "space_group": "I4mm", "property": "optical response and colour of a metal", "method": {"name": "r²SCAN", "program": "dft", "known_error": "In our tests on 21 metals, its reflectance near 633 nm missed the measured one by 4 percentage points in the median, but by 19 to 28 in copper, TiN and AuAl₂, and in an earlier test by 38 in VN."}, "notes": ["The spectrum is that of independent particles, without local fields or spin–orbit coupling. The free electrons' damping isn't calculated, but taken as 0.1 eV. The transitions between bands are smeared by 0.1 eV, and their lifetimes, which would smooth peaks and dips, are left out.", "A reflectance is a flat surface's at normal incidence, and the colour is that of its mirror reflection in daylight. They and ε are means over polarisations. The film is free-standing and has that mean ε, and the sunlight is AM1.5G. The sphere is far smaller than the wavelength, and a value for a range is a mean over photon energy. The dip is the lowest clear local minimum from 390 to 750 nm, and its place is only rough.", "The lowest plasmon is taken as the first energy at which ε₁ rises through zero with an ε₂ under 2, or under 5 if that zero is sharp. The strongest peak of energy loss can lie far higher. Over 8 eV ε₁ often grazes zero, so the plasmon can be many eV wide, and another zero could have counted. Its energy hasn't been tested against measurement."], "structure": {"cell": {"a": 4.773, "c": 12.835}, "sites": [["K", "2a", 0, 0, 0], ["Hg", "2a", 0, 0, 0.3969], ["In", "2a", 0, 0, 0.6159], ["In", "4b", 0, 0.5, 0.2573]], "relaxed_in": "r²SCAN", "starting_structure": "a calculated one from the Alexandria database"}, "values": {"unscreened_plasma_energy_of_free_electrons_eV": 5.37, "least_unscreened_plasma_energy_over_polarisations_eV": 4.79, "polarisation_of_plasmon_and_onset": "across c", "lowest_plasmon_eV": 9.87, "interband_onset_eV": null, "reflectance_percent": {"450 nm": 54, "550 nm": 64, "633 nm": 61, "650 nm": 59}, "permittivity_at_633_nm": {"ε1": -1.1, "ε2": 23}, "dip_in_reflectance": {"wavelength_nm": 430, "reflectance_percent": 53}, "interband_ε2": {"0.5 eV": 23, "0.75 eV": 21, "1 eV": 19, "1.25 eV": 29, "1.5 eV": 15, "2 eV": 23, "3 eV": 12, "5 eV": 3.0}, "plasmonic_quality_−ε1/ε2_at_633_nm": 0.05, "colour_CIELAB": {"L*": 83, "a*": -4, "b*": 7, "C*": 8}, "sunlight_absorbed_by_an_opaque_piece_percent": 37, "daylight_through_a_10_nm_film_percent": 23, "width_of_hyperbolic_range_eV": 0.0, "absorption_of_a_small_sphere_in_water_um2_per_um3": {"400 to 700 nm": 18, "700 to 1350 nm": 6.4}, "mean_interband_ε2_from_800_to_2500_nm": 22}, "ground_state": {"method": "r²SCAN", "program": "dft", "energy_above_hull_meV_per_atom": 15, "magnetic_order": "none"}, "notes_on_the_results": {"notes": ["The free electrons' plasma energy is 5.37 eV (5.6 across c and 4.8 along c). The plasmon is given for light polarised across c, where the crystal conducts best. With the transitions between bands, the lowest plasmon lies at 9.87 eV, where that polarisation's ε₁ rises through zero and ε₂, with the free electrons' part, is 0.46.", "Up to 8 eV, the mean ε₂ of the transitions between bands has local peaks of 29 at 1.2 eV and 23 at 2.0 eV. For light polarised across c, the ε₂ of the transitions between bands is already over 1 at 0.3 eV, the lowest energy that is looked at, so no onset is given. A clear window, in which it stays under 1 just above the plasmon, is looked for only where the plasmon lies under 5 eV.", "At 633 nm, by axis, ε is −9.1 + 19i across c and 15 + 29i along c. Depending on the polarisation, it reflects 64% across c and 55% along c, a contrast of 8 points by the unrounded values.", "The absorption of a small sphere of it in water has no strong, clear peak between 0.5 and 5 eV, but rises to 160 μm² per μm³ by 5 eV. The sphere's plasmon needs ε₁ near −3.5 and a small ε₂.", "From 1.40 eV to 2.13 eV, ε₁ is negative for one polarisation and positive for another. But to count as hyperbolic it has to be larger in size than ε₂ in both, and no such range is 0.05 eV wide. Within that stretch it comes nearest at 1.55 eV, where ε is −14 + 19i across c and 6.2 + 8.0i along c."]}, "run_times": {"this_property": ["r²SCAN single point with independent-particle optics (5 atoms, 400 k-points, 200-point k-mesh for the optics, 76 bands, k·p interpolation between the k-points): 62 s on 4 vCPUs (Intel Xeon)."]}}